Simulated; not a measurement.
{"formula": "MgCo3In2", "space_group": "P4/mmm", "property": "relaxed structure and formation energy", "method": {"name": "r²SCAN", "program": "dft", "known_error": "On magnetic metals in our tests, it missed measured formation enthalpies by 0.08 eV per atom and volumes by 2% on average. Its competing phases and elements may have used any of our builds. Put on one zero, their energies agreed within 0.13 meV per atom in nine of ten, but about one magnetic run in fifty ended in another state."}, "notes": ["The hull is built from a list of measured and predicted phases of these elements, in the same method. Most of those were relaxed by a learned potential and then loosely by DFT, which in a few left the potential's cell as it was.", "In our tests the cohesive energies of 22 transition metals missed by 0.4 eV per atom on average, and a compound carries its elements' errors in proportion.", "The states at the Fermi level are averaged over about 0.1 eV.", "A label such as Co1 counts that element's sites, in the structure's order.", "The formation energy is relative to hcp Mg, ferromagnetic fcc Co (lower in r²SCAN than its usual form) and tetragonal In.", "Our list of phases has no other structure of this formula, so none was compared.", "r²SCAN puts the magnetic metals Cr, Fe and Co too low in energy beside many of their compounds, so one that has been made can seem unstable, most of all where that element is among its competing phases. In our tests, the formation energies of CoSb, Co₂P, Zr₂Co, HfCo₂, FeGe, FeSi and Cr₃Si lay about 0.1 to 0.2 eV per atom above measured ones, but those of Pt's alloys with Cr or Fe (CrPt₃, FePt, FePt₃ and Fe₃Pt) lay about as far below.", "r²SCAN can give a metal moments that are too large, or that the real one lacks, and can choose the wrong order."], "caution": "Some of these results are doubtful; see the notes after them.", "values": {"formation_energy_eV_per_atom": 0.174, "energy_above_hull_meV_per_atom": 227, "cohesive_energy_eV_per_atom": 3.27, "band_gap_eV": 0.0, "states_at_fermi_level_per_eV_per_atom": 0.39, "unenhanced_sommerfeld_coefficient_mJ_per_K2_per_mol_of_atoms": 0.92, "density_g_per_cm3": 7.82, "volume_Å3_per_atom": 15.24, "magnetic_order": "antiferromagnetic", "kind_of_order_is_decided_in_this_method": true, "net_moment_μB_per_formula_unit": 0.0, "dimensions_of_bonding": 3, "is_polar": false, "nearest_neighbours_Å": {"Co–In": 2.68, "Mg–Co": 2.71}, "neighbours": {"Mg": "8 Co at 2.71 Å, 2 In at 3.02 Å and 4 Mg at 3.15 Å", "Co1": "8 In at 2.73 Å and 6 Co (2 at 3.06 and 4 at 3.15 Å)", "Co2": "4 In at 2.68 Å, 4 Mg at 2.71 Å and 6 Co (1 at 3.06, 1 at 3.07 and 4 at 3.15 Å)", "In": "8 Co (4 at 2.68 and 4 at 2.73 Å), 1 Mg at 3.02 Å and 5 In at 3.15 Å"}, "lowest_mixture_of_other_formulas": [{"formula": "Co", "share_of_atoms": 0.439}, {"formula": "Mg3In4", "space_group": "Cmmm", "share_of_atoms": 0.318, "formation_energy_eV_per_atom": -0.123, "structure_is_by_analogy": true}, {"formula": "MgCo2In5", "space_group": "P4_2/m", "share_of_atoms": 0.242, "formation_energy_eV_per_atom": -0.057, "structure_is_by_analogy": true}], "energy_above_that_mixture_meV_per_atom": 227}, "structure": {"cell": {"a": 3.154, "c": 9.191}, "sites": [["Mg", "1a", 0, 0, 0], ["Co", "1d", 0.5, 0.5, 0.5], ["Co", "2h", 0.5, 0.5, 0.1669], ["In", "2g", 0, 0, 0.3289]], "relaxed_in": "r²SCAN", "before_relaxation": {"source": "a guess, made by putting other elements into a known structure and scaling its cell", "space_group": "P4/mmm", "cell": {"a": 3.021, "c": 9.191}, "sites": [["Mg", "1a", 0, 0, 0], ["Co", "1d", 0.5, 0.5, 0.5], ["Co", "2h", 0.5, 0.5, 0.181], ["In", "2g", 0, 0, 0.3336]]}}, "notes_on_the_results": {"notes": ["DFT reaches this structure both by itself and after a learned potential has taken the relaxation's first steps. No distortion of lower symmetry was looked for, except any that an order of spins or orbitals brings, so the crystal may be unstable against one.", "In its magnetic order, a distortion strains the crystal by up to 1.7%, which is averaged out in the structure that is given."]}, "run_times": {"relaxation_and_ground_state": ["The learned potential PET-OMat, first guess at the structure, which DFT may not use (6 atoms): 13 s on 4 vCPUs (AMD EPYC).", "r²SCAN single point, 17 runs: from 8 s (6 atoms, 486 k-points, light settings) to 27 s (12 atoms, 324 k-points, spin-polarised, light settings) on 4 vCPUs (AMD EPYC), summing to 4.6 min.", "r²SCAN single point, 11 runs (12 atoms, spin-polarised): from 8 s (300 k-points, light settings) to 21 s (486 k-points) on 16 vCPUs (AMD EPYC), summing to 2.3 min.", "r²SCAN relaxation, 6 runs (spin-polarised): from 12 s (12 atoms, 196 k-points, 5 steps) to 35 s (12 atoms, 486 k-points, 5 steps) on 16 vCPUs (AMD EPYC), summing to 1.9 min.", "r²SCAN relaxation, with its SCF unconverged (6 atoms, 243 k-points, spin-polarised): 52 s on 4 vCPUs (AMD EPYC).", "r²SCAN relaxation (6 atoms, 243 k-points, spin-polarised, 5 steps): 87 s on 16 vCPUs (AMD EPYC).", "r²SCAN single point with band energies (12 atoms, 486 k-points, bands at 221 k-points, spin-polarised): 38 s on 16 vCPUs (AMD EPYC).", "Together these used 2.1 vCPU-hours."]}}